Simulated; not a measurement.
{"material": "amorphous Sn₅₆Zn₃₂Si₁₂ oxide", "family": "amorphous oxide semiconductors", "design": {"base": "Sn", "second": "Zn", "second_percent": 32, "third": "Si", "third_percent": 12, "fourth": null, "fourth_percent": 0}, "nominal_atomic_percent": {"O": 62.69, "Si": 4.48, "Sn": 20.9, "Zn": 11.94}, "method": "One cell of this glass, which learned potentials quenched from the melt and DFT then relaxed. One cell's values scatter about the glass's. Springs kept the hot anions from pairing. So fast a quench leaves more disorder than a real glass has, and the composition may really crystallise or unmix. VASP then calculated the cells in r²SCAN+rVV10 at one k-point, without spin. A cell counts as relaxed if no force is over 0.15 eV/Å. A learned potential proposes how the ions follow a strain or a field, and directions in which it slides are pinned. That can leave one cell's modulus a fifth too high. The moduli are Voigt's averages, an upper bound. Neighbours are counted within 1.32 times the cation's usual distance to its three nearest anions, and their means are over the cations. The mean bond length averages each kind of bond's median. The formation energy is from the elements' crystals and molecules, whose runs had their own cutoff and k-meshes, with no correction. The electrons' responses are plain r²SCAN's. The spectrum is of independent electrons on a finer mesh, with the empty bands raised by HSE06's shift. Tauc's line is fitted where α is 30,000 to 200,000 per cm, and no gap is given where it ends well below the cells' lowest transitions. The index is at 633 nm, from ε∞ in a finite field, with that spectrum's dispersion.", "check_against_measurements": {"summary": "Against measurements on dense films and bulk glasses of oxides and oxynitrides, this method's mean error, and its root-mean-square error in a change, were: density 1% low and 5% (45 cases); Young's modulus 18% low and 21% (29 cases); index 1% high and 3% (34 cases); dielectric constant κ 3% low and 37% (76 cases); Tauc gap 13% low and 23% (31 cases, and 1 with no value). Over amorphous materials of all sorts, they were 1% high and 2% for 50 bond lengths, and 1% high and 13% for 53 coordination numbers. No formation energy or thermal conductivity was compared.", "properties": {"density": {"bar": "met", "least_change_taken_as_resolved": "12%"}, "Young's modulus": {"bar": "missed, with an error in a change of 21% (23% among films), against a bar of 11% and 64% for predicting no change", "least_change_taken_as_resolved": "26%"}, "refractive index": {"bar": "missed, with an error in a change of 4.1% among films, against a bar of 3.5% and 19% for predicting no change", "least_change_taken_as_resolved": "7%"}, "dielectric constant κ": {"bar": "missed, with an error in a change of 37% (45% among films), against a bar of 15% and 90% for predicting no change", "least_change_taken_as_resolved": "57%"}, "mean bond length": {"bar": "missed, with an error in a change of 2.7% among films, against a bar of 2% and 22% for predicting no change", "least_change_taken_as_resolved": "4%"}, "mean coordination number": {"bar": "missed, with an error in a change of 13% (15% among films), against a bar of 10% and 69% for predicting no change", "least_change_taken_as_resolved": "17%"}}}, "atoms_in_the_cell": {"O": 64, "Si": 5, "Sn": 21, "Zn": 12}, "density_g_per_cm3": 5.798, "youngs_modulus_gpa": 121.477, "mean_coordination": 5.237, "mean_bond_length_angstrom": 2.008, "formation_energy_ev_per_atom": -1.886, "bulk_modulus_gpa": 110.395, "shear_modulus_gpa": 46.133, "failures": [], "structure_from_the_learned_potential": {"cubic_cell_side_angstrom": 10.857, "positions_angstrom": {"O": [[0.47, 5.551, 0.897], [9.928, 5.825, 9.055], [9.563, 1.814, 10.202], [7.766, 1.641, 4.863], [8.279, 9.722, 3.506], [6.689, 5.782, 10.165], [7.402, 6.776, 3.797], [3.213, 4.655, 0.626], [4.765, 2.752, 2.459], [2.889, 10.659, 2.96], [4.382, 5.441, 8.844], [2.909, 4.641, 5.726], [1.938, 4.947, 8.156], [6.046, 7.562, 8.414], [1.341, 7.036, 6.153], [5.836, 2.117, 6.928], [1.034, 10.201, 5.072], [8.238, 4.593, 2.549], [5.951, 8.844, 5.466], [4.661, 5.664, 3.08], [10.37, 3.053, 1.763], [4.746, 0.102, 8.185], [8.742, 4.248, 10.842], [7.147, 10.216, 7.308], [8.749, 7.258, 1.181], [7.36, 4.476, 7.622], [0.734, 8.293, 0.183], [3.315, 2.107, 4.788], [9.196, 10.024, 5.836], [1.235, 3.326, 10.417], [10.831, 8.449, 7.958], [8.719, 7.285, 6.84], [6.804, 8.768, 0.613], [3.171, 8.135, 1.828], [9.942, 10.802, 8.51], [10.812, 2.661, 8.125], [0.411, 8.617, 2.823], [5.28, 6.092, 6.129], [8.652, 8.597, 9.57], [10.046, 6.224, 3.612], [10.756, 0.529, 2.97], [5.796, 3.614, 4.72], [9.093, 10.141, 0.853], [2.03, 2.076, 2.2], [0.788, 0.077, 0.352], [8.12, 2.093, 1.653], [7.236, 10.827, 10.028], [3.395, 10.427, 5.945], [3.619, 2.06, 10.379], [3.385, 8.053, 7.625], [0.625, 2.287, 5.32], [8.38, 4.739, 5.166], [5.529, 8.64, 2.89], [3.32, 10.309, 0.301], [2.898, 2.462, 7.745], [10.831, 4.82, 6.18], [4.618, 7.351, 10.737], [5.508, 0.391, 4.465], [8.331, 1.881, 7.801], [5.45, 0.247, 1.467], [6.282, 2.426, 9.856], [2.025, 4.65, 3.289], [3.584, 7.839, 4.673], [1.883, 10.328, 8.429]], "Si": [[7.98, 9.567, 10.697], [5.423, 6.569, 9.543], [8.825, 3.595, 1.455], [8.524, 5.564, 3.824], [9.715, 1.588, 8.611]], "Sn": [[7.274, 10.49, 5.176], [6.574, 1.018, 8.455], [4.241, 9.661, 4.277], [10.015, 1.05, 1.142], [10.2, 9.813, 4.117], [8.889, 9.15, 7.617], [0.461, 9.633, 9.552], [3.766, 1.371, 1.413], [3.32, 6.208, 6.96], [3.03, 3.893, 9.591], [4.858, 9.087, 0.983], [10.576, 7.083, 1.733], [1.779, 9.506, 1.513], [1.307, 3.429, 6.779], [7.328, 3.28, 6.042], [10.581, 6.458, 7.313], [1.447, 3.93, 1.493], [5.422, 7.011, 4.364], [1.601, 1.131, 4.099], [4.074, 1.336, 6.511], [3.935, 3.987, 3.994]], "Zn": [[3.163, 0.488, 9.343], [6.248, 2.057, 3.562], [7.204, 4.026, 9.478], [3.72, 6.288, 1.455], [0.994, 5.655, 4.657], [6.714, 1.396, 0.543], [1.94, 9.13, 6.692], [7.014, 6.3, 7.121], [10.514, 4.158, 9.764], [5.097, 8.994, 7.397], [8.522, 6.469, 10.263], [7.558, 8.258, 2.433]]}}, "structure_relaxed_by_dft": {"cubic_cell_side_angstrom": 10.836, "positions_angstrom": {"O": [[0.457, 5.527, 0.889], [9.906, 5.805, 9.03], [9.544, 1.824, 10.18], [7.768, 1.633, 4.855], [8.247, 9.714, 3.502], [6.655, 5.77, 10.181], [7.398, 6.777, 3.801], [3.211, 4.643, 0.618], [4.761, 2.751, 2.442], [2.885, 10.636, 2.954], [4.378, 5.423, 8.821], [2.915, 4.627, 5.708], [1.932, 4.948, 8.138], [6.047, 7.545, 8.403], [1.335, 7.03, 6.123], [5.827, 2.14, 6.933], [1.028, 10.178, 5.053], [8.226, 4.593, 2.564], [5.939, 8.825, 5.466], [4.671, 5.659, 3.064], [10.352, 3.047, 1.762], [4.741, 0.096, 8.153], [8.717, 4.247, 10.832], [7.136, 10.194, 7.302], [8.743, 7.26, 1.169], [7.356, 4.465, 7.623], [0.749, 8.266, 0.177], [3.304, 2.114, 4.764], [9.189, 10.004, 5.834], [1.237, 3.308, 10.384], [10.815, 8.419, 7.943], [8.708, 7.267, 6.8], [6.781, 8.733, 0.607], [3.159, 8.118, 1.842], [9.911, 10.771, 8.513], [10.802, 2.647, 8.097], [0.403, 8.613, 2.81], [5.27, 6.075, 6.12], [8.641, 8.572, 9.554], [10.036, 6.229, 3.611], [10.715, 0.536, 2.973], [5.798, 3.604, 4.712], [9.067, 10.123, 0.863], [2.019, 2.065, 2.188], [0.781, 0.076, 0.349], [8.094, 2.092, 1.673], [7.203, 10.796, 10.018], [3.354, 10.421, 5.923], [3.628, 2.064, 10.349], [3.368, 8.038, 7.632], [0.624, 2.289, 5.293], [8.372, 4.74, 5.181], [5.511, 8.628, 2.894], [3.316, 10.289, 0.285], [2.907, 2.452, 7.715], [10.816, 4.8, 6.152], [4.582, 7.352, 10.703], [5.479, 0.407, 4.501], [8.317, 1.869, 7.772], [5.437, 0.24, 1.488], [6.268, 2.415, 9.842], [2.032, 4.647, 3.267], [3.57, 7.804, 4.684], [1.872, 10.312, 8.405]], "Si": [[7.961, 9.538, 10.681], [5.403, 6.557, 9.529], [8.804, 3.594, 1.469], [8.518, 5.564, 3.835], [9.701, 1.582, 8.587]], "Sn": [[7.258, 10.471, 5.178], [6.561, 1.013, 8.444], [4.22, 9.634, 4.284], [9.992, 1.05, 1.141], [10.171, 9.792, 4.108], [8.87, 9.12, 7.603], [0.464, 9.605, 9.528], [3.758, 1.37, 1.4], [3.308, 6.206, 6.934], [3.03, 3.89, 9.562], [4.844, 9.067, 0.99], [10.566, 7.07, 1.721], [1.777, 9.493, 1.505], [1.317, 3.42, 6.755], [7.324, 3.27, 6.039], [10.564, 6.432, 7.29], [1.446, 3.917, 1.479], [5.42, 6.997, 4.36], [1.598, 1.125, 4.086], [4.091, 1.337, 6.466], [3.945, 3.984, 3.977]], "Zn": [[3.153, 0.509, 9.295], [6.257, 2.052, 3.535], [7.181, 4.021, 9.477], [3.713, 6.274, 1.449], [0.998, 5.646, 4.629], [6.698, 1.392, 0.554], [1.923, 9.11, 6.679], [7.008, 6.28, 7.1], [10.478, 4.131, 9.744], [5.083, 8.979, 7.41], [8.491, 6.447, 10.24], [7.55, 8.241, 2.425]]}}, "run_times": ["melt and quench on the learned potential PET-MAD-S 1.6 (with VASP's single points, to correct its pressure), 6 runs (99 to 102 atoms): 3,182 to 4,389 s each on 16 vCPUs (AMD EPYC).", "r²SCAN+rVV10 relaxation in VASP, 6 runs (99 to 102 atoms): 570 to 1,352 s each on 16 vCPUs (AMD EPYC, Intel Xeon).", "r²SCAN response to a field in VASP, 4 runs (99 to 102 atoms): 1,718 to 3,416 s each on 16 vCPUs (AMD EPYC, Intel Xeon).", "r²SCAN+rVV10 force constants in VASP, 4 runs (99 to 102 atoms): 1,800 to 2,445 s each on 16 vCPUs (AMD EPYC).", "r²SCAN+rVV10 elastic constants in VASP, 6 runs (99 to 102 atoms): 1,990 to 7,938 s each on 16 vCPUs (AMD EPYC).", "HSE06 levels in VASP, 4 runs (99 to 102 atoms): 307 to 414 s each on 16 vCPUs (AMD EPYC).", "r²SCAN optical spectrum in VASP, 4 runs (99 to 102 atoms): 1,524 to 2,423 s each on 16 vCPUs (AMD EPYC, Intel Xeon).", "r²SCAN response to a field in VASP (again, by damped steps, as the Born charges had missed their sum rule) (102 atoms): 7,649 s on 16 vCPUs (AMD EPYC)."]}